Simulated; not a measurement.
{"formula": "CdZn3Te4", "space_group": "P-43m", "property": "point defect", "of": {"defect": "Zn vacancy"}, "method": {"name": "r²SCAN+rVV10 supercell at one k-point, searched from several starting structures in PBEsol, corrected for its size, and set against HSE06's band edges", "program": "VASP 6.6.1, with our DFT code for the band edges and the permittivity, and pydefect 0.10.1 for the correction", "known_error": "This sort of defect wasn't checked systematically, but donors' levels deeper than 0.1 eV were 0.4 eV from measured ones on average, and anion vacancies' 0.6 eV, and localised holes were up to 0.8 eV too deep; formation energies were 0.5 eV off for Schottky and Frenkel pairs, nearly all in halides, and a like calculation of neutral oxygen vacancies was 0.8 eV off."}, "notes": ["Charges from +4 to −2 were calculated, in a supercell of 48 atoms whose images lie 10.7 Å apart. There, at one mean-value k-point, away from Γ, VASP relaxed 33 defect structures with PBEsol, and then, with r²SCAN+rVV10, the best at each charge that the defect held. A relaxation stops, often at its first step in the second functional, once it is predicted to gain under 4 meV more in the first or 8 meV in the second, and that gain is counted. One that runs out of steps may have up to 50 meV left. The size correction (after Kumagai and Oba) uses a static permittivity of 10.5.", "At a charge of 0 or above, the vacancy's holes can bond the anions around it in many ways. So further starting structures brought those anions together, or moved one towards the empty site. The most promising new structures, if any, were also relaxed in r²SCAN+rVV10, and count where it finds them clearly lower. A still lower one isn't ruled out.", "Only the nearest neighbours are listed, so longer bonds may be left out.", "The remaining notes are on the crystal's structure and ground state.", "The gap in r²SCAN+rVV10 is typically 20 to 30% too narrow, by our tests.", "With spin–orbit coupling a gap in r²SCAN+rVV10 is usually too narrow, so it needn't be nearer the real one than the gap without."], "caution": "Some of these results are doubtful; see the notes after them.", "values": {"host_band_gap_eV": 2.04, "stable_charges": [0, -1, -2], "further_charges_may_be_stable": true, "transition_levels": [{"charges": "0/-1", "above_valence_band_eV": null, "below_conduction_band_eV": null}, {"charges": "-1/-2", "above_valence_band_eV": 0.59, "below_conduction_band_eV": 1.45}], "formation_energy_with_fermi_level_at_valence_band_top_eV": {"+2": 2.21, "0": null, "-1": 1.98, "-2": 2.57}, "formation_energy_with_fermi_level_in_mid_gap_eV": 0.53, "growth_for_these_energies": {"favours_the_defect": "most", "chemical_potentials_from_elements_at_0_K_eV": {"Zn": -1.07}, "in_equilibrium_with": ["the phases into which the crystal would decompose, in its place", "elemental Te", "solid ZnTe from the Materials Project"]}, "opposite_growth": {"chemical_potentials_from_elements_at_0_K_eV": {"Zn": -0.04}, "in_equilibrium_with": ["the phases into which the crystal would decompose, in its place", "elemental Cd", "solid CdTe from the Materials Project", "solid ZnTe from the Materials Project"], "adds_to_formation_energy_eV": 1.03}, "unpaired_electrons": {"-1": 1, "-2": 0}}, "structure": {"cell": {"a": 6.192}, "sites": [["Cd", "1a", 0, 0, 0], ["Zn", "3c", 0, 0.5, 0.5], ["Te", "4e", 0.2598, 0.2598, 0.2598]], "relaxed_in": "r²SCAN+rVV10", "starting_structure": "an ordered model of a disordered alloy, made by putting other elements into a structure from the Materials Project or the Crystallography Open Database and relaxing it with the learned potential PET-OMat"}, "ground_state": {"method": "r²SCAN+rVV10", "program": "our DFT code", "energy_above_hull_meV_per_atom": 11, "magnetic_order": "none"}, "notes_on_the_results": {"notes": ["Aligned by the mean electrostatic potential, HSE06's valence-band top lies 0.25 eV below r²SCAN+rVV10's, and its conduction-band bottom 0.23 eV above r²SCAN+rVV10's, whose gap is 1.57 eV with the supercell's settings. These values leave out spin–orbit coupling, which narrows the ground state's gap by 0.27 eV. Unless it is said below, a deep level stays put while those edges move, so its depth changes by that edge's shift.", "The level (0/−1) isn't given: a further hole may well be held like the one before it, but this method can't show how deeply. At the level (−1/−2) the hole is localised on a single Te (one with 1 Cd and 2 Zn neighbours), though it is at the point of spreading. Its energy is taken from the orbital that it empties, in the distorted cell with that orbital filled, since r²SCAN would spread it out, and moves with the valence-band top from r²SCAN to HSE06. In our tests holes that spread this far over their neighbours came out 0.2 to 0.3 eV too deep in a cell of the usual size. It isn't known whether the defect can turn positive.", "At a charge of −2, its 4 nearest Te (at first 2.65 Å away) move about 0.15 Å inwards. At a charge of −1 the defect has the localised hole. 44% of its orbital is on one Te, with 15% on another Te nearby. The first Te's 2 bonds to Zn, of 2.60 Å, lengthen by 0.04 Å, and its bond to Cd, of 2.75 Å, lengthens by 0.08 Å. The Te moves 0.26 Å relative to those neighbours.", "At a charge of +2 it or the atoms near it can rearrange, but the best such structure that was found misses being stable by 0.32 eV where it comes nearest: one Te atom nearby moves 2.2 Å, into the empty site, and then has 2 Te at 2.79 Å and 1 Cd at 3.07 Å.", "These energies put the crystal 11 meV per atom above its competing phases of other formulas, which is within the functional's error, so it is taken as level with them, which narrows the chemical potentials' range or fixes them.", "The following capture's numbers are only for information, and aren't settled, since the carrier is loosely trapped, and in GaN such a one's emission came out 0.8 eV too low. At a charge of −1 the defect can capture an electron from the conduction-band bottom, which frees 1.45 eV. The atoms then move, by 4.6 amu^½ Å in mass-weighted distance, and give 0.24 eV to phonons, so the emission peaks at 1.21 eV. Of that relaxation, 0.07 eV is the correction for the cell's size, mostly for the ions' polarisation beyond it. The motion and its forces are only those within the cell. By the forces that set off that motion, the phonons' mean energy is 14 meV, and so the Huang–Rhys factor is 17. That makes the band 0.14 eV wide at half its height in the cold, and 0.26 eV at 300 K. The two states' parabolas cross 1.5 eV up, which is the classical barrier to capture without light. Any error in HSE06's gap passes into these energies.", "These further numbers aren't settled. By r²SCAN+rVV10's own states, at +4, +3, +2, +1, 0, −1 and −2, without the trapped one, (0/−1) lies 0.01 eV above the valence-band top. A carrier in a wide orbital is counted from its band edge there, and moves with it from r²SCAN to HSE06. The energy of so spread a hole depends on the cell. At its one k-point, the perfect crystal's highest filled level lies 0.49 eV below the valence-band top.", "These numbers aren't settled, and are only for information. With the Fermi level at the valence-band top, the formation energy came out at 1.90 eV or less at a charge of 0. A bound isn't a run's energy, but that of the next charge with a weakly bound carrier added.", "With the Fermi level at the valence-band top, the formation energy is 3.04 eV at a charge of +4, 2.42 eV at +3 and 2.30 eV at +1. By these runs those charges are never stable, and in a larger cell the defect may not keep them.", "With the Fermi level less than 0.76 eV below the conduction-band bottom its energy is below zero, so it would form until it had pushed the Fermi level back."]}, "run_times": {"this_property": ["Our DFT code, r²SCAN single point, 2 runs (8 atoms): 6 s (54 k-points) and 10 s (256 k-points) on 4 vCPUs (AMD EPYC).", "Our DFT code, r²SCAN single point with band energies, 3 runs (8 atoms): from 6 s (5×5×5 k-mesh, bands at 4 k-points) to 10 s (54 k-points, bands at 19 k-points) on 4 vCPUs (AMD EPYC), summing to 25 s.", "Our DFT code, HSE06 single point with band energies (8 atoms, 54 k-points, bands at 1 k-point): 18 s on 16 vCPUs (AMD EPYC).", "Our DFT code, r²SCAN DFPT Γ-point phonons, permittivity and Born charges with their ground state (8 atoms, 54 k-points, 6×6×6 k-mesh for the density and further k-points of its own for the field's response): 75 s on 4 vCPUs (AMD EPYC).", "pydefect, finite-size charge corrections, 40 runs: 2 to 3 s each on 4 vCPUs (AMD EPYC), summing to 98 s.", "Its runs, timed or not, include those on the perfect crystal, and any on an element, but not those behind its hull of competing phases."]}}